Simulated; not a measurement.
{"formula": "Ti4NbC4", "space_group": "I4/m", "property": "phonon-limited electrical resistivity", "method": {"name": "Harmonic phonons and their coupling to the electrons by linear response in r²SCAN, without spin–orbit coupling, and then the Boltzmann equation, whose result our own script scales to the converged plasma energy", "program": "dft", "known_error": "In our tests it gave 0.35 to 1.6 times the measured resistivities of 37 compounds, and typically 0.85 times."}, "notes": ["The mesh of phonons stands for a supercell 13 Å wide. The electrons' smearing of 0.4 eV, with which the phonons were calculated, can hide a weak charge-density wave. For the sums over the Fermi surface, the phonons and their coupling were interpolated onto a much denser mesh.", "The resistivity that is given without an axis is the inverse of the conductivity's mean over directions, the mean free path is a mean too, and the plasma energy a root mean square.", "In our tests on 20 superconductors, λ in r²SCAN was typically 1.5 times the value inferred from experiment."], "caution": "Some of these results are doubtful; see the notes after them.", "structure": {"cell": {"a": 6.932, "c": 4.303}, "sites": [["Ti", "8h", 0.1848, 0.3889, 0], ["Nb", "2a", 0, 0, 0], ["C", "8h", 0.099, 0.7005, 0]], "relaxed_in": "r²SCAN", "starting_structure": "a calculated one from the Alexandria database"}, "values": {"resistivity_300K_microohm_cm": 32, "resistivity_by_axis_300K_microohm_cm": {"a": 28, "c": 45}, "resistivity_rise_300K_percent_per_K": 0.47, "resistivity_77K_microohm_cm": 2.8, "resistivity_of_8nm_wire_along_best_of_three_axes_300K_microohm_cm": 43, "current_weighted_mean_free_path_300K_nm": 5.0, "drude_lifetime_300K_fs": 11, "electronic_thermal_conductivity_by_wiedemann_franz_300K_W_per_m_K": 23, "plasma_energy_eV": 3.7, "plasma_energy_by_axis_eV": {"a": 3.9, "c": 3.2}, "root_mean_square_fermi_speed_1e6_m_per_s": 0.37, "states_of_both_spins_at_fermi_level_per_eV_per_atom": 0.43, "electron_phonon_coupling_lambda": 0.47, "transport_electron_phonon_coupling": 0.52, "phonon_energy_below_which_half_of_the_transport_coupling_lies_meV": 36, "phonon_energy_below_which_half_of_the_resistivity_at_77K_lies_meV": 14}, "ground_state": {"method": "r²SCAN", "program": "dft", "energy_above_hull_meV_per_atom": 41, "magnetic_order": "none"}, "notes_on_the_results": {"notes": ["In μΩ cm, the resistivity is 1207 times the transport coupling, λ_tr, over the square of the plasma energy in eV, times 0.78 for how fully 300 K excites the phonons, and times 0.90 for the rest: the current favours the states that scatter least, and the bands change within kT of the Fermi level. The rise with temperature and the value at 77 K are by Ziman's formula, which at 77 K lay 10 to 80% above the full Boltzmann equation in our tests.", "The wire is a square one along b, the best of three directions at right angles, whose walls scatter every electron diffusely. Wires in other directions may differ: in our two tests on cubic metals, they gave up to 7% more in NiAl, and about twice as much in ReO₃.", "The mean free path isn't scaled to the converged plasma energy, and its convergence with the mesh for the Fermi surface wasn't checked. With an eighth of the points on the mesh for the Fermi surface, the resistivity comes out within 1%, and the wire's differs by 2%. The full mesh's density of states is within 3% of the converged one. The phonons' own mesh wasn't refined. The phonons were calculated directly at none of the wavevectors that would double the primitive cell, so an instability there could be missed."]}, "run_times": {"this_property": ["r²SCAN single point, 2 runs (9 atoms): 7 s (96 k-points) and 15 s (864 k-points) on 4 vCPUs.", "r²SCAN relaxation (9 atoms, 360 k-points, 2 steps): 9 s on 4 vCPUs (Intel Xeon 6975P-C).", "r²SCAN DFPT electron–phonon coupling with its ground state, Boltzmann resistivity and Eliashberg equations (9 atoms, 9×9×9 k-mesh, 3×3×3 q-mesh, 20×20×20 fine k- and q-mesh): 60 min on 60 vCPUs (AMD EPYC).", "Together these used 60 vCPU-hours."]}}